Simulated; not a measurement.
{"formula": "Sr2BiGaO6", "space_group": "I4/m", "property": "spin–orbit splittings at the band edges", "method": {"name": "r²SCAN with spin–orbit coupling", "program": "dft", "known_error": "In our tests on 11 semiconductors with no atom heavier than tellurium, r²SCAN's split-off energies were typically 5% under the measured ones (in Carrier and Wei, arXiv:cond-mat/0403409), while its gaps are usually too narrow, and its spin splittings have had only one test against measurement (Sakano et al., arXiv:1205.3005)."}, "notes": ["The bands, and so the gap, were made self-consistent with spin–orbit coupling, with no atom moved.", "The crystal has an inversion, which with time reversal keeps every level twofold, so no band's spins are split.", "Coordinates of k are in the reciprocal axes of the conventional cell."], "structure": {"cell": {"a": 5.623, "c": 8.225}, "sites": [["Sr", "4d", 0, 0.5, 0.25], ["Bi", "2a", 0, 0, 0], ["Ga", "2b", 0, 0, 0.5], ["O", "4e", 0, 0, 0.2544], ["O", "8h", 0.2058, 0.3096, 0]], "relaxed_in": "r²SCAN", "starting_structure": "a calculated one from the Alexandria database"}, "values": {"r²SCAN_gap_without_the_coupling_eV": 1.0, "r²SCAN_gap_with_the_coupling_eV": 1.02, "valence_top_at": "zone-boundary point k = (0, 0, 1)", "conduction_bottom_at": "Γ", "valence_spin_splitting_meV": 0, "valence_spin_splitting_coefficient_α_eV_Å": 0, "conduction_spin_splitting_meV": 0, "conduction_spin_splitting_coefficient_α_eV_Å": 0}, "ground_state": {"method": "r²SCAN", "program": "dft", "energy_above_hull_meV_per_atom": 22, "magnetic_order": "none"}, "notes_on_the_results": {"notes": ["Without the coupling, neither edge is a threefold level that lies clear of the other bands, so no split-off energy is given.", "The remaining notes are on the crystal's structure and ground state.", "At its size, the gap in r²SCAN is typically 20 to 40% too narrow, by our tests, and can be under half the real one."]}, "run_times": {"this_property": ["r²SCAN+SOC single point with band energies (10 atoms, 5×5×5 k-mesh, with a search for the band edges over many further k-points): 9 s on 16 vCPUs (AMD EPYC)."]}}